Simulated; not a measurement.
{"formula": "C13H18N2O7", "space_group": "P1", "property": "spin–orbit splittings at the band edges", "method": {"name": "r²SCAN with spin–orbit coupling", "program": "dft", "known_error": "In our tests on 11 semiconductors with no atom heavier than tellurium, r²SCAN's split-off energies were typically 5% under the measured ones (in Carrier and Wei, arXiv:cond-mat/0403409), while its gaps are usually too narrow, and its spin splittings have had only one test against measurement (Sakano et al., arXiv:1205.3005)."}, "notes": ["The bands, and so the gap, were made self-consistent with spin–orbit coupling, with no atom moved.", "Coordinates of k are in the reciprocal axes of the conventional cell.", "The remaining notes are on the crystal's structure and ground state.", "In a crystal of molecules, the gap in r²SCAN+rVV10 was typically 35 to 45% narrower than by G₀W₀ in our tests."], "structure": {"cell": {"a": 5.86, "b": 6.628, "c": 9.356, "alpha": 77.68, "beta": 81.61, "gamma": 76.28}, "sites": [["C", "1a", 0, 0, 0], ["C", "1a", 0.0121, 0.7643, 0.0312], ["C", "1a", 0.0458, 0.1628, 0.1973], ["C", "1a", 0.1851, 0.0666, 0.0701], ["C", "1a", 0.2592, 0.2488, 0.5036], ["C", "1a", 0.3569, 0.8487, 0.5524], ["C", "1a", 0.4007, 0.054, 0.4651], ["C", "1a", 0.4441, 0.1683, 0.8635], ["C", "1a", 0.4951, 0.4427, 0.3048], ["C", "1a", 0.5394, 0.3495, 0.7715], ["C", "1a", 0.5677, 0.0645, 0.3492], ["C", "1a", 0.8007, 0.2462, 0.1458], ["C", "1a", 0.9702, 0.7878, 0.6463], ["H", "1a", 0.018, 0.057, 0.8809], ["H", "1a", 0.0396, 0.039, 0.2947], ["H", "1a", 0.0413, 0.6616, 0.7348], ["H", "1a", 0.1177, 0.2882, 0.2205], ["H", "1a", 0.1814, 0.6866, 0.9803], ["H", "1a", 0.2294, 0.5738, 0.4445], ["H", "1a", 0.3306, 0.9352, 0.1023], ["H", "1a", 0.35, 0.849, 0.6698], ["H", "1a", 0.4085, 0.4375, 0.6965], ["H", "1a", 0.5017, 0.7212, 0.5232], ["H", "1a", 0.5631, 0.4566, 0.8393], ["H", "1a", 0.6762, 0.9249, 0.3122], ["H", "1a", 0.7047, 0.2938, 0.7081], ["H", "1a", 0.7774, 0.4074, 0.0828], ["H", "1a", 0.8219, 0.746, 0.6105], ["H", "1a", 0.8364, 0.6537, 0.2107], ["H", "1a", 0.8692, 0.7348, 0.9803], ["H", "1a", 0.9112, 0.9373, 0.6851], ["O", "1a", 0.0982, 0.2632, 0.6034], ["O", "1a", 0.1412, 0.8067, 0.5213], ["O", "1a", 0.2797, 0.2328, 0.9699], ["O", "1a", 0.4992, 0.9868, 0.8448], ["O", "1a", 0.5455, 0.6123, 0.2428], ["O", "1a", 0.7719, 0.1042, 0.0605], ["O", "1a", 0.9944, 0.6821, 0.1846], ["N", "1a", 0.321, 0.4306, 0.4181], ["N", "1a", 0.6115, 0.2511, 0.2674]], "relaxed_in": "r²SCAN+rVV10", "starting_structure": "a measured one from the Crystallography Open Database"}, "values": {"r²SCAN_gap_without_the_coupling_eV": 3.99, "r²SCAN_gap_with_the_coupling_eV": 3.99, "valence_top_at": "near k = (0.5, 0.33, 0.08)", "conduction_bottom_at": "near k = (−0.04, 0.37, 0.08)", "valence_spin_splitting_meV": 0, "valence_spin_splitting_coefficient_α_eV_Å": "under 0.05", "conduction_spin_splitting_meV": 0, "conduction_spin_splitting_coefficient_α_eV_Å": "under 0.05"}, "ground_state": {"method": "r²SCAN+rVV10", "program": "dft", "energy_above_hull_meV_per_atom": 207, "magnetic_order": "none"}, "notes_on_the_results": {"notes": ["Without the coupling, neither edge is a threefold level that lies clear of the other bands, so no split-off energy is given.", "Spins at the valence edge: the band's two branches lie within 1 meV of each other. Near the zone-boundary point k = (0.5, 0.5, 0) they have no splitting that is linear in k, or one with a coefficient under 0.05 eV Å.", "Spins at the conduction edge: the band's two branches lie within 1 meV of each other. Near the zone-boundary point k = (0, 0.5, 0) they have no splitting that is linear in k, or one with a coefficient under 0.05 eV Å."]}, "run_times": {"this_property": ["r²SCAN single point, 2 runs (40 atoms): 12 s (32 k-points) and 18 s (120 k-points) on 16 vCPUs (AMD EPYC).", "r²SCAN single point with band energies, 2 runs (40 atoms, 32 k-points): 19 s (bands at 70 k-points) and 27 s (bands at 131 k-points) on 16 vCPUs (AMD EPYC).", "r²SCAN+SOC single point with band energies (40 atoms, 32 k-points, with a search for the band edges over many further k-points): 95 s on 16 vCPUs (AMD EPYC).", "Together these used 46 vCPU-minutes."]}}